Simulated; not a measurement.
{"formula": "Ba2SrS3", "space_group": "Immm", "property": "Seebeck coefficient against doping and temperature", "of": {"carriers": "holes"}, "method": {"name": "Boltzmann equation at a constant relaxation time, on HSE06's bands with spin–orbit coupling, as our own script fitted them to its levels and r²SCAN's", "program": "The DFT code and BoltzTraP2 26.3.1", "known_error": "In our only tests with gaps over 1 eV in r²SCAN, on three oxides and TiCoSb, whose gaps reach 2.2 eV, it fell short of all 14 measured coefficients, typically by a third."}, "notes": ["BoltzTraP2 interpolated the bands from 373 k-points that symmetry leaves distinct, and misses further points near the edges by about 1 meV.", "Each mass is that of one parabolic band with as many holes and the same conductivity or Seebeck coefficient.", "The values without an axis are for grains of all orientations side by side.", "While one sign of carrier conducts, the coefficient depends on how the relaxation time changes with energy, and not on its length. The second set of values has scattering in proportion to the density of states, which in doped crystals missed measurements by more, nearly always falling short, and sometimes had the wrong sign.", "Doping only moves the Fermi level in the static crystal's bands, which is crude at 10²¹ per cm³. Phonon drag and polarons are left out, and whether the crystal can be so doped or so heated isn't calculated.", "The remaining notes are on the crystal's structure and ground state.", "The gap in r²SCAN+rVV10 is typically 20 to 30% too narrow, by our tests."], "caution": "Some of these results are doubtful; see the notes after them.", "structure": {"cell": {"a": 4.422, "b": 6.285, "c": 13.319}, "sites": [["Ba", "4i", 0, 0, 0.3328], ["Sr", "2a", 0, 0, 0], ["S", "2d", 0.5, 0, 0.5], ["S", "4j", 0.5, 0, 0.1579]], "relaxed_in": "r²SCAN+rVV10", "starting_structure": "a calculated one from the Alexandria database"}, "values": {"net_doping_per_cm3": [1e+18, 1e+19, 1e+20, 1e+21], "seebeck_coefficient_microvolt_per_K": {"300 K": [569, 373, 196, 104], "600 K": [718, 520, 329, 171], "900 K": [792, 594, 398, 216]}, "seebeck_coefficient_with_scattering_by_density_of_states_microvolt_per_K": {"300 K": [481, 287, 116, 20], "600 K": [599, 401, 211, 70], "900 K": [677, 479, 285, 117]}, "seebeck_coefficient_by_axis_microvolt_per_K": {"a": {"300 K": [571, 374, 194, 96], "600 K": [711, 513, 322, 167], "900 K": [787, 589, 393, 211]}, "b": {"300 K": [568, 372, 199, 114], "600 K": [728, 531, 340, 180], "900 K": [803, 605, 409, 224]}, "c": {"300 K": [569, 373, 192, 95], "600 K": [707, 510, 318, 162], "900 K": [780, 582, 386, 204]}}, "conductivity_over_relaxation_time_1e18_per_ohm_m_s": {"300 K": [0.03, 0.29, 2.8, 24], "600 K": [0.025, 0.25, 2.5, 22], "900 K": [0.021, 0.21, 2.1, 20]}, "conductivity_over_relaxation_time_by_axis_1e18_per_ohm_m_s": {"a": {"300 K": [0.026, 0.26, 2.5, 20], "600 K": [0.022, 0.22, 2.1, 19], "900 K": [0.018, 0.18, 1.8, 16]}, "b": {"300 K": [0.037, 0.37, 3.5, 33], "600 K": [0.033, 0.33, 3.3, 31], "900 K": [0.03, 0.3, 3.0, 28]}, "c": {"300 K": [0.026, 0.26, 2.5, 19], "600 K": [0.021, 0.21, 2.0, 18], "900 K": [0.017, 0.17, 1.7, 15]}}, "fermi_level_below_the_valence_band_top_eV": {"300 K": [-0.1, -0.04, 0.03, 0.16], "600 K": [-0.27, -0.15, -0.03, 0.12], "900 K": [-0.49, -0.31, -0.13, 0.07]}, "conductivity_mass_in_electron_masses": {"300 K": [0.95, 0.96, 1.0, 1.2], "600 K": [1.1, 1.1, 1.1, 1.3], "900 K": [1.3, 1.3, 1.3, 1.4]}, "seebeck_mass_in_electron_masses": {"300 K": [1.8, 1.8, 2.0, 3.8], "600 K": [2.8, 2.9, 3.0, 3.7], "900 K": [3.4, 3.4, 3.4, 3.7]}, "highest_power_factor_over_relaxation_time_1e10_W_per_m_K2_s": {"300 K": 26, "600 K": 66, "900 K": 92}, "doping_at_that_power_factor_per_cm3": {"300 K": 1e+21, "600 K": 1e+21, "900 K": 1e+21}, "seebeck_coefficient_at_that_power_factor_microvolt_per_K": {"300 K": 104, "600 K": 171, "900 K": 216}, "gap_of_these_bands_eV": 3.13}, "ground_state": {"method": "r²SCAN+rVV10", "program": "dft", "energy_above_hull_meV_per_atom": 17, "magnetic_order": "none"}, "notes_on_the_results": {"notes": ["The bands are r²SCAN's, corrected by a fit to HSE06's own levels at 60 k-points. Near the edges the fit misses a point that is left out of it by about 2 meV, on average.", "The bands have a gap of 3.13 eV, against a gap of 2.58 eV in r²SCAN with spin–orbit coupling.", "Within 0.3 eV of their top, the valence bands have maxima at Γ (one valley, shared by 2 bands), at the zone-boundary point k = (0.5, 0, 0.5) (2 valleys, 0.14 eV lower), at Γ (one valley, 0.15 eV lower), at a point near k = (0.31, 0, 1) (2 valleys, 0.20 eV lower) and further off at other points. Here k is in the reciprocal axes of the conventional cell. Valleys with a barrier of under 15 meV between them count as one.", "The highest power factor is sought among the dopings of 10¹⁷ to 10²¹ per cm³ that give the coefficient the carriers' own sign, and leave the Fermi level within 0.5 eV of the gap. At 300, 600 and 900 K it is still rising at one of those limits.", "The remaining notes are on the crystal's structure and ground state.", "Another structure of this formula, one from OQMD in space group P-3m1, lies 5 meV per atom below the crystal."]}, "run_times": {"this_property": ["r²SCAN single point, 2 runs (6 atoms): 6 s (48 k-points) and 9 s (192 k-points) on 4 vCPUs (AMD EPYC).", "r²SCAN single point with band energies, 2 runs (6 atoms, 48 k-points): 10 s (bands at 78 k-points) and 10 s (bands at 32 k-points) on 4 vCPUs (AMD EPYC).", "r²SCAN+SOC single point with band energies, 3 runs (6 atoms, 48 k-points): from 9 s (bands at 42 k-points) to 33 s (bands at 202 k-points) on 16 vCPUs (Intel Xeon), summing to 69 s.", "r²SCAN+SOC single point with band energies, 2 runs (6 atoms, 48 k-points): 20 s (bands at 12 k-points) and 22 s (bands at 8 k-points) on 4 vCPUs (Intel Xeon).", "Gaussian-process model of a hybrid's correction to the bands, 3 runs: 2 s each on 4 vCPUs (AMD EPYC), summing to 6 s.", "HSE06+SOC single point with band energies, 2 runs (6 atoms, 36 k-points, light settings): 31 s (bands at 20 k-points) and 96 s (bands at 28 k-points) on 16 vCPUs (Intel Xeon).", "BoltzTraP2, band interpolation and Boltzmann transport (6 atoms, 11 bands, 373 irreducible k-points): 6 s on 4 vCPUs (AMD EPYC).", "BoltzTraP2, band interpolation and search for valleys (6 atoms, 11 bands, 373 irreducible k-points): 4 s on 4 vCPUs (AMD EPYC).", "Together these used 58 vCPU-minutes."]}}